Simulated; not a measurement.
{"formula": "BaTiNiP2", "space_group": "I-4m2", "property": "orbital make-up of the electronic states", "method": {"name": "r²SCAN, with Löwdin's projections of the states", "program": "our DFT code", "known_error": "In our tests on 61 crystals, our DFT code and VASP agreed within 0.05 eV on a centre and 1 point on a share nine times in ten, but another choice of orbitals often changes a share by 10 to 60% of itself, and typically moves a centre by 0.1 eV, or by 0.3 for an early metal's d and 0.7 for a metal's p."}, "notes": ["Our DFT code projects the states on free atoms' orbitals, made orthogonal by Löwdin's method, and our own script averages over energy, so counts and shares are approximate.", "A shell's centre is the mean energy of the middle 80% of its filled states, over all its element's atoms, and its marks are the means around their 10% and 90% points. Its count includes its share of the bonds, so a formally empty shell has one too.", "Energies are from the valence-band top, and states are counted down to −12 eV, or −17 for Ba 5p, Ti 3d and P 3p. A shell may have gaps between its marks, so its centre is a mean and needn't be a level. Weight in a distant band can pull a mark far out, and the centre too.", "The shares of the highest filled and the lowest empty state are means over any states that are degenerate with them. Those within 0.3 eV can differ, since a flatter band nearby can outweigh that state.", "The rest of the states lies in shells that aren't named, such as most elements' outer s, or in no orbital, as between the atoms. Most metals' empty p shells aren't projected on, so their neighbours' counts and shares take in part of that weight.", "The empty d shell of Ba is projected on for the shares, and not for the counts.", "The d shell of Ba is wide enough to take in part of the neighbours' states, so its weight in the filled states can be too high.", "These states are calculated without spin–orbit coupling, which would split Ba 5p."], "caution": "The crystal's structure or ground state is in some doubt; see the notes after the results.", "values": {"filled_shells": {"Ba 5p": {"electrons_per_atom": 6.0, "centre_eV": -14.08, "lower_mark_eV": -14.5, "upper_mark_eV": -13.2}, "Ti 3d": {"electrons_per_atom": 3.0, "centre_eV": -2.52, "lower_mark_eV": -6.4, "upper_mark_eV": -0.6}, "Ni 3d": {"electrons_per_atom": 8.9, "centre_eV": -1.82, "lower_mark_eV": -3.6, "upper_mark_eV": -0.7}, "P 3p": {"electrons_per_atom": 4.2, "centre_eV": -3.48, "lower_mark_eV": -4.9, "upper_mark_eV": -1.6}}, "shares_within_0.3_eV_of_the_valence_band_top_percent": {"Ni 3d": 55, "P 3p": 19, "Ti 3d": 19, "Ba 5d": 4, "the rest": 3}, "shares_within_0.3_eV_of_the_conduction_band_bottom_percent": {"Ti 3d": 58, "Ni 3d": 18, "Ba 5d": 13, "P 3p": 5, "the rest": 6}, "shares_of_the_highest_filled_state_percent": {"Ni 3d": 54, "P 3p": 28, "Ti 3d": 13, "Ba 5d": 3, "the rest": 3}, "shares_of_the_lowest_empty_state_percent": {"Ti 3d": 32, "Ba 5d": 31, "Ni 3d": 28, "P 3p": 4, "the rest": 5}}, "structure": {"cell": {"a": 3.934, "c": 13.05}, "sites": [["Ba", "2a", 0, 0, 0], ["Ti", "2c", 0, 0.5, 0.25], ["Ni", "2d", 0, 0.5, 0.75], ["P", "4e", 0, 0, 0.3516]], "relaxed_in": "r²SCAN", "starting_structure": "a calculated one from the Alexandria database"}, "ground_state": {"method": "r²SCAN", "program": "our DFT code", "energy_above_hull_meV_per_atom": 8, "magnetic_order": "none"}, "notes_on_the_results": {"notes": ["The highest energy at which Ba 5p holds most of the states is −13.64 eV, and the next band begins 1.55 eV above that.", "The remaining notes are on the crystal's structure and ground state.", "In r²SCAN, a gap as narrow as this crystal's is often half the real one, or less."]}, "run_times": {"this_property": ["Our DFT code, r²SCAN single point with density of states, 2 runs (5 atoms, 10×10×10 k-mesh, 15×15×15 k-mesh for the density of states): 16 to 19 s each on 16 vCPUs (AMD EPYC).", "Of these, the runs added for the analysis of the shells (methods run: r²SCAN) used 4.3 vCPU-minutes.", "Of these, the runs added for the analysis of the band edges (methods run: r²SCAN) used 5.1 vCPU-minutes.", "A calculation may also rest on runs that weren't added for it."]}}